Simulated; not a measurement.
{"formula": "MgAu4Zn3", "space_group": "P4/mmm", "property": "plasma frequency and Fermi velocity", "method": {"name": "r²SCAN", "program": "The DFT code and BoltzTraP2 26.3.1", "known_error": "In our tests on 28 metals, its plasma frequencies missed the measured ones by 13% in the median and were mostly too high, most of all in the magnets Fe and FeSn, at 1.7 and 2.6 times the measured."}, "notes": ["BoltzTraP2 interpolated the bands from 390 irreducible k-points. The sums over the Fermi surface are at 300 K, without spin–orbit coupling. The plasma frequency is Drude's, unscreened. All electrons are taken to have one mean free path λ, which isn't calculated. Correlations that make electrons heavier are left out."], "structure": {"cell": {"a": 4.419, "c": 6.567}, "sites": [["Mg", "1a", 0, 0, 0], ["Au", "4i", 0, 0.5, 0.2572], ["Zn", "1b", 0, 0, 0.5], ["Zn", "1c", 0.5, 0.5, 0], ["Zn", "1d", 0.5, 0.5, 0.5]], "relaxed_in": "r²SCAN", "starting_structure": "a calculated one from the Alexandria database"}, "values": {"plasma_frequency_eV": 8.63, "rms_fermi_velocity_1e5_m_per_s": 14.2, "resistivity_times_mean_free_path_1e-16_ohm_m2": 9.53, "lowest_plasma_frequency_eV": 8.33, "highest_plasma_frequency_eV": 8.77, "resistivity_times_mean_free_path_along_best_axis_1e-16_ohm_m2": 9.22, "resistivity_times_mean_free_path_along_worst_axis_1e-16_ohm_m2": 10.2}, "ground_state": {"method": "r²SCAN", "program": "dft", "energy_above_hull_meV_per_atom": 7, "magnetic_order": "none"}, "notes_on_the_results": {"notes": ["The plasma frequency is 8.77 eV in the ab plane and 8.33 along c, with a root mean square of 8.63. On their own k-mesh, these sums have 0.23 states per eV and atom at the Fermi level.", "The resistivity times λ is 9.22 × 10⁻¹⁶ Ω m² in the ab plane and 10.2 along c, with a harmonic mean of 9.53."]}, "run_times": {"this_property": ["r²SCAN single point with band energies, 2 runs (8 atoms, 384 k-points): 16 s (bands at 72 k-points) and 21 s (bands at 165 k-points) on 4 vCPUs (AMD EPYC).", "r²SCAN single point with band energies, 3 runs (8 atoms, 384 k-points): from 10 s (bands at 390 k-points) to 27 s (bands at 320 k-points) on 16 vCPUs (AMD EPYC), summing to 54 s.", "BoltzTraP2, band interpolation and Boltzmann transport, 3 runs (8 atoms, 8 bands): from 12 s (165 irreducible k-points) to 15 s (390 irreducible k-points) on 4 vCPUs (AMD EPYC), summing to 40 s.", "Together these used 20 vCPU-minutes."]}}